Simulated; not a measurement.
{"formula": "Tl3Ac2PuSe6", "space_group": "C2/m", "property": "Bader charges", "method": {"name": "r²SCAN+rVV10, with Bader's analysis of the density", "program": "our DFT code", "known_error": "In our tests on over 100 crystals, our DFT code's and VASP's mean charges of an element differed by 0.01 e in the median, and by about 0.3 e at most, in perchlorates, where our DFT code's match a calculation with all the electrons."}, "notes": ["A Bader charge is not an oxidation state: in a salt it's usually smaller, and in an alloy it also counts how the atoms share the space.", "Our own script averages the atoms' charges, and gives any maximum of the density on a bond between two like atoms of a non-metal or metalloid to those atoms.", "The values leave out spin–orbit coupling.", "The remaining notes are on the crystal's structure and ground state.", "A partly filled 5f shell has several states in r²SCAN, and a calculation can end in one that is up to 0.1 eV per atom above the lowest, with another gap and another ranking of the magnetic orders.", "r²SCAN puts the filled 5f levels of plutonium too high and the empty ones too low, so the real gap may be much wider than r²SCAN's. The ground state leaves out spin–orbit coupling, which may narrow or close its gap.", "r²SCAN+rVV10 can choose the wrong magnetic order, or give one to a crystal that really has none."], "caution": "The crystal's structure or ground state is in some doubt; see the notes after the results.", "values": {"mean_charges_e": {"Tl": 0.55, "Ac": 1.98, "Pu": 1.73, "Se": -1.23}, "mean_basin_volumes_Å3": {"Tl": 32.6, "Ac": 25.9, "Pu": 22.2, "Se": 36.4}}, "structure": {"cell": {"a": 7.694, "b": 13.37, "c": 8.009, "beta": 108.77}, "sites": [["Tl", "2a", 0, 0, 0], ["Tl", "4g", 0, 0.3327, 0], ["Ac", "4h", 0, 0.1665, 0.5], ["Pu", "2d", 0, 0.5, 0.5], ["Se", "4i", 0.2549, 0, 0.72], ["Se", "8j", 0.2309, 0.3406, 0.7157]], "relaxed_in": "r²SCAN+rVV10", "starting_structure": "a calculated one from the Alexandria database"}, "ground_state": {"method": "r²SCAN+rVV10", "program": "our DFT code", "energy_above_hull_meV_per_atom": 26, "magnetic_order": "ferromagnetic", "kind_of_order_is_decided_in_this_method": false}, "notes_on_the_results": {"notes": ["The remaining notes are on the crystal's structure and ground state.", "The ground state's moments on plutonium are the spins alone, without the orbital moments that spin–orbit coupling brings. The real moments on plutonium, and their order, may be quite different, or they may vanish.", "The magnetic order is undecided, since the states that were compared may fill their orbitals differently."]}, "run_times": {"this_property": ["Our DFT code, r²SCAN+rVV10 single point with Bader charges (12 atoms, 108 k-points, spin-polarised): 3.4 min on 16 vCPUs (Intel Xeon)."]}}